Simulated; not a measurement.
{"formula": "ScCoSn", "space_group": "P4/nmm", "property": "altermagnetism and spin splitting", "method": {"name": "r²SCAN", "program": "dft", "known_error": "Its classing of a given order agreed with a second analysis for all 137 antiferromagnets in our tests, so it is as sure as the calculated order and structure."}, "notes": ["In the calculated order, spins are opposed in half of the Co–Co pairs at 3.01 Å and in all at 4.26 Å. The real crystal's pattern can be another.", "The values leave out spin–orbit coupling.", "The remaining notes are on the crystal's structure and ground state.", "r²SCAN puts the magnetic metals Cr, Fe and Co too low in energy beside many of their compounds, so one that has been made can seem unstable, most of all where that element is among its competing phases.", "r²SCAN can give a metal moments that are too large, or that the real one lacks, and can choose the wrong order."], "caution": "The crystal's structure or ground state is in some doubt; see the notes after the results.", "values": {"is_altermagnet": false, "largest_spin_moment_within_a_sphere_μB": 1.43}, "structure": {"origin_choice": 2, "cell": {"a": 4.263, "c": 6.36}, "sites": [["Sc", "2c", 0.25, 0.25, 0.2721], ["Co", "2a", 0.75, 0.25, 0], ["Sn", "2c", 0.25, 0.25, 0.7575]], "relaxed_in": "r²SCAN", "starting_structure": "a calculated one from the Alexandria database"}, "ground_state": {"method": "r²SCAN", "program": "dft", "energy_above_hull_meV_per_atom": 15, "magnetic_order": "antiferromagnetic"}, "notes_on_the_results": {"notes": ["It isn't an altermagnet, since a translation takes one spin's atoms to the other's, which makes the two spins' bands the same at every k-point. None of the orders that were searched is one.", "The remaining notes are on the crystal's structure and ground state.", "In its magnetic order, a distortion strains the crystal by up to 0.9%, which is averaged out in the structure that is given."]}}